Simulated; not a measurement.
{"formula": "Cr3Rh4Ir", "space_group": "I4/mmm", "property": "altermagnetism and spin splitting", "method": {"name": "r²SCAN", "program": "dft", "known_error": "Its classing of a given order agreed with a second analysis for all 137 antiferromagnets in our tests, so it is as sure as the calculated order and structure."}, "notes": ["The values leave out spin–orbit coupling.", "The remaining notes are on the crystal's structure and ground state.", "r²SCAN puts the magnetic metals Cr, Fe and Co too low in energy beside many of their compounds, so one that has been made can seem unstable, most of all where that element is among its competing phases.", "r²SCAN can give a metal moments that are too large, or that the real one lacks, and can choose the wrong order.", "r²SCAN's large moments on Cr made several metals' volumes over 5% too large in our tests."], "values": {"is_altermagnet": false, "largest_spin_moment_within_a_sphere_μB": 2.84}, "structure": {"cell": {"a": 3.796, "c": 15.105}, "sites": [["Cr", "2a", 0, 0, 0], ["Cr", "4e", 0, 0, 0.2479], ["Rh", "8g", 0, 0.5, 0.125], ["Ir", "2b", 0, 0, 0.5]], "relaxed_in": "r²SCAN", "starting_structure": "a calculated one from the Alexandria database"}, "ground_state": {"method": "r²SCAN", "program": "dft", "energy_above_hull_meV_per_atom": 7, "magnetic_order": "antiferromagnetic"}, "notes_on_the_results": {"notes": ["In the calculated order, spins are opposed in all of the Cr2–Cr2 pairs at 2.69 Å and in none of the Cr1–Cr2 pairs at 3.74 Å. An element's sites are numbered as they come in the structure. The real crystal's pattern can be another.", "It isn't an altermagnet, since a translation takes one spin's atoms to the other's, which makes the two spins' bands the same at every k-point. None of the orders that were searched is one."]}}